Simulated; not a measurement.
{"formula": "BaSbO(BO3)", "space_group": "Pnma", "property": "doping limits", "method": {"name": "r²SCAN supercells of the charged native defects, at one k-point, corrected for their size, and set against HSE06's band edges", "program": "VASP 6.6.1, with our DFT code for the band edges and the permittivity, and pydefect 0.10.1 for the correction", "known_error": "Where two crystals' limits differed by 0.75 eV or more, the one with the lower value had reached the higher measured carrier density in 26 of 26 p-type pairs, mostly against three oxides, and 36 of 47 n-type ones, and in wide gaps the limits can be too hopeful by 0.7 eV or more."}, "notes": ["A limit is the Fermi level at which the first of these native defects costs nothing, and says nothing of whether a dopant dissolves or is shallow.", "The remaining notes are on the crystal's structure and ground state.", "The gap in r²SCAN is typically 20 to 30% too narrow, by our tests."], "structure": {"cell": {"a": 8.662, "b": 5.076, "c": 9.824}, "sites": [["Ba", "4c", 0.0063, 0.25, 0.1883], ["Sb", "4c", 0.1964, 0.25, 0.5523], ["B", "4c", 0.298, 0.25, 0.9511], ["O", "4c", 0.3036, 0.25, 0.0908], ["O", "4c", 0.4132, 0.25, 0.5802], ["O", "8d", 0.2061, 0.5101, 0.3856]], "relaxed_in": "r²SCAN", "starting_structure": "a guess, made by putting other elements into another crystal's structure, and relaxing or resizing it with learned potentials"}, "values": {"host_band_gap_eV": 4.83, "p_type_limit_above_valence_band_eV": null, "n_type_limit_below_conduction_band_eV": null, "growth_for_these_limits": "the best for each doping"}, "ground_state": {"method": "r²SCAN", "program": "our DFT code", "energy_above_hull_meV_per_atom": 0, "magnetic_order": "none"}, "notes_on_the_results": {"notes": ["The limits are from vacancies of Ba, Sb, B and O; the vacancy of a whole BO₃ ion; interstitial Ba, Sb, B and O; the antisites O on Ba, O on B, O on Sb, Ba on O, B on O, Sb on O, Sb on Ba, Sb on B and Ba on Sb. Net charges are in brackets, with any spin. With its electrons paired, each is taken at its usual charges, or, if it has none, at growing charges of both signs, up to one that is too great for it, and beyond 4 only as far as its ions' full charges lead. Unpaired electrons are tried where one of those states has a level for them. A listed state needn't be the defect's stable one anywhere in the gap, and at a high charge may include carriers that the host traps beside it. No molecular ion was calculated as an interstitial. The supercell has 56 atoms, and its images lie 10.0 Å apart. There, at one mean-value k-point, away from Γ, VASP relaxed 158 defect structures with PBEsol, and then, with r²SCAN, each defect's best at each charge that it held. A relaxation stops, often at its first step in the second functional, once it is predicted to gain under 4 meV more in the first or 8 meV in the second, and that gain is counted. One that runs out of steps may have up to 50 meV left. The size correction (after Kumagai and Oba) uses a static permittivity of 7 to over 200 by axis.", "Aligned by the mean electrostatic potential, HSE06's valence-band top lies 0.50 eV below r²SCAN's, and its conduction-band bottom 0.27 eV above r²SCAN's, whose gap is 4.06 eV with the supercell's settings. These values leave out spin–orbit coupling, which narrows the ground state's gap by 0.02 eV. HSE06 can make a gap this wide too narrow, and both limits too hopeful. In our tests the limits were up to 0.7 eV too hopeful in main-group oxides and nitrides, and the gaps fell shortest in salts, while those of titanates and a tantalate were about right. The chemical potentials are bounded by the crystal's competing phases, calculated in our DFT code with r²SCAN at 0 K, and by O₂ at 1000 K and 1 bar, with free energies from CODATA and the NIST-JANAF tables. Any lower form of its own formula is ignored.", "p-type limit: not settled, since the whole cell rearranged around one form of interstitial Sb (5+) and Ba on O (4+), which might pin first. The structures that did settle put it at 1.71 eV or more, counted from the valence-band top into the gap. With the Fermi level at that value, Sb on O (5+) costs nothing. This is with chemical potentials, counted from the elements at 0 K, of −4.18 eV for Ba, −0.32 eV for Sb, −3.45 eV for B and −2.31 eV for O, in equilibrium with solid BaB₂O₄ from our own calculations, solid Ba₃(BO₃)₂ from our own calculations and solid BaSb₂O₆ from the Materials Project. The limit depends on how stable solid BaB₂O₄ and solid Ba₃(BO₃)₂ really are, for which only a predicted structure was used.", "In that growth, with the Fermi level at the valence-band top, the formation energies, in the order in which the donors would pin it, are −8.57 eV for Sb on O (5+), −5.12 eV for the BO₃ vacancy (3+), −3.39 eV for the O vacancy (2+), −7.48 eV for B on O (5+), −6.82 eV for interstitial Sb (5+), −5.20 eV for B on O (4+, spin 1/2), −3.82 eV for interstitial B (3+), −3.71 eV for interstitial Sb (3+), −4.79 eV for Sb on O (4+, spin 1/2), −4.62 eV for interstitial Sb (4+, spin 1/2), −2.27 eV for the BO₃ vacancy (2+, spin 1/2), −3.28 eV for Sb on O (3+), −0.79 eV for Sb on Ba (+), −2.34 eV for Sb on B (3+, spin 1/2), −0.77 eV for the O vacancy (+, spin 1/2), −1.41 eV for Sb on B (2+), −2.11 eV for Ba on O (3+, spin 1/2), −0.83 eV for interstitial Ba (2+), −0.95 eV for B on O (3+), −0.47 eV for interstitial B (2+, spin 1/2), −0.37 eV for Sb on O (2+, spin 1/2), −0.36 eV for interstitial Sb (2+, spin 1/2), 0.60 eV for Ba on O (2+), 0.37 eV for Sb on B (+, spin 1/2), 1.25 eV for B on O (2+, spin 1/2), 1.85 eV for Sb on O (+), 6.10 eV for O on Sb (2+, spin 1/2), 4.86 eV for Ba on O (+, spin 1/2), 5.05 eV for B on O (+), 7.02 eV for O on Sb (+, spin 1) and 7.47 eV for O on B (+). For interstitial Ba (+), a lower form of B on O (+) and a lower form of B on O (3+) there is only a rough estimate from PBEsol, by which each would pin the Fermi level later. Sb on O (5+) has 3 O at 2.04 to 2.10 Å and 1 B at 2.47 Å, where O had 1 B at 1.37 Å (of which 1 B is now 2.95 Å away), and lies 2.4 Å off the site, and one Sb atom has moved 1.5 Å away from the defect's site.", "n-type limit: not settled, since the atoms didn't settle around O on Ba (4−) and O on B (5−) and the whole cell rearranged around O on Sb (5−), which might pin first. The structures that did settle put it at 1.99 eV or more, counted from the conduction-band bottom into the gap. With the Fermi level at that value, the Sb vacancy (3−) costs nothing. This is with chemical potentials, counted from the elements at 0 K, of −3.96 eV for Ba, 0.00 eV for Sb, −3.13 eV for B and −2.52 eV for O, in equilibrium with elemental Sb, solid BaB₂O₄ from our own calculations and solid Ba₃(BO₃)₂ from our own calculations.", "In that growth, with the Fermi level at the conduction-band bottom, the formation energies, in the order in which the acceptors would pin it, are −5.96 eV for the Sb vacancy (3−), −4.46 eV for the B vacancy (3−), −2.90 eV for interstitial O (2−), −2.65 eV for the Ba vacancy (2−), −2.80 eV for O on Sb (3−), −1.68 eV for the Sb vacancy (2−, spin 1/2), −1.37 eV for the B vacancy (2−, spin 1/2), −0.58 eV for Ba on Sb (−), −0.05 eV for interstitial O (−, spin 1/2), −0.06 eV for O on B (3−), 0.44 eV for O on Sb (2−, spin 1/2), 0.79 eV for Sb on O (3−), 0.94 eV for O on Ba (2−), 2.04 eV for B on O (3−), 1.88 eV for O on B (2−, spin 1/2), 3.91 eV for B on O (2−, spin 1/2), 2.14 eV for the Ba vacancy (−, spin 1/2), 2.38 eV for Sb on O (−), 4.73 eV for O on Ba (−, spin 1/2), 4.73 eV for O on Sb (−), 4.90 eV for O on B (−) and 6.19 eV for B on O (−). For a lower form of O on B (3−), Ba on O (2−), Ba on O (4−), a lower form of Sb on O (3−) and Sb on O (2−) there is only a rough estimate from PBEsol, by which each would pin the Fermi level later. Around the Sb vacancy (3−), one O atom nearby moves 1.2 Å away from the site, and then has 1 B at 1.43 Å.", "O on Ba (2+), O on Ba (+), O on B (3+), O on B (2+), O on Sb (3+), Sb on Ba (3+) and Sb on Ba (2+) are left out, since each doesn't hold that charge here, and takes electrons from the valence band or from distant atoms. Whether a defect holds a charge was tested only in PBEsol or r²SCAN, so a state that is left out might be held with the Fermi level between r²SCAN's band edge and HSE06's. A hole or an electron in a wide orbital that is made of a band's own states is taken to move with that band's edge from r²SCAN to HSE06. The formation energies above include that change, which is 0.50 eV for Sb on B (3+, spin 1/2) and 0.50 eV for the Ba vacancy (−, spin 1/2)."]}, "run_times": {"this_property": ["Our DFT code, r²SCAN single point (28 atoms, 24 k-points): 21 s on 4 vCPUs (Intel Xeon).", "Our DFT code, HSE06 single point with band energies (28 atoms, 18 k-points, bands at 3 k-points): 99 s on 16 vCPUs (Intel Xeon).", "Our DFT code, r²SCAN single point with band energies (28 atoms, 54 k-points, bands at 4 k-points): 33 s on 4 vCPUs (Intel Xeon).", "Our DFT code, r²SCAN DFPT Γ-point phonons, permittivity and Born charges with their ground state (28 atoms, 24 k-points, further k-points of its own for the field's response): 96 s on 16 vCPUs (Intel Xeon).", "pydefect, finite-size charge corrections, 214 runs: 2 to 6 s each on 4 vCPUs, summing to 14 min.", "Our DFT code, r²SCAN DFPT permittivity and Born charges with their ground state (28 atoms, 24 k-points, further k-points of its own for the field's response): 21 s on 16 vCPUs (AMD EPYC).", "Our DFT code, RPA@r²SCAN dielectric matrix at one q-point with its ground state (28 atoms, 2 k-points, 1,802 empty bands, 150 eV screening cutoff): 92 s on 16 vCPUs (Intel Xeon).", "Our DFT code, DD-RSH-CAM single point (28 atoms, 18 k-points): 2.4 min on 16 vCPUs (Intel Xeon).", "Our DFT code, DD-RSH-CAM's screened stand-in single point with band energies (28 atoms, 18 k-points, bands at 3 k-points): 4.2 min on 16 vCPUs (Intel Xeon).", "Its runs, timed or not, include those on the perfect crystal, and any on an element, but not those behind its hull of competing phases."]}}